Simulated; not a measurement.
{"formula": "La4AsSe3", "space_group": "Cmmm", "property": "optical response and colour of a metal", "method": {"name": "r²SCAN+rVV10", "program": "dft", "known_error": "In our tests on 21 metals, its reflectance near 633 nm missed the measured one by 4 percentage points in the median, but by 19 to 28 in copper, TiN and AuAl₂, and in an earlier test by 38 in VN."}, "notes": ["The spectrum is that of independent particles, without local fields or spin–orbit coupling. The free electrons' damping isn't calculated, but taken as 0.1 eV. The transitions between bands are smeared by 0.1 eV, and their lifetimes, which would smooth peaks and dips, are left out.", "A reflectance is a flat surface's at normal incidence, and the colour is that of its mirror reflection in daylight. They and ε are means over polarisations. The film is free-standing and has that mean ε, and the sunlight is AM1.5G. The sphere is far smaller than the wavelength, and a value for a range is a mean over photon energy. The dip is the lowest clear local minimum from 390 to 750 nm, and its place is only rough.", "r²SCAN+rVV10 misplaces the f levels of La, so the transitions from or to them are unreliable.", "The lowest plasmon is taken as the first energy at which ε₁ rises through zero with an ε₂ under 2, or under 5 if that zero is sharp. The strongest peak of energy loss can lie far higher."], "values": {"unscreened_plasma_energy_of_free_electrons_eV": 4.46, "least_unscreened_plasma_energy_over_polarisations_eV": 4.31, "polarisation_of_plasmon_and_onset": "none, as they are those of the mean ε", "lowest_plasmon_eV": 1.79, "interband_onset_eV": null, "width_of_clear_window_above_plasmon_eV": 0.0, "reflectance_percent": {"450 nm": 20, "550 nm": 16, "633 nm": 9, "650 nm": 9}, "permittivity_at_633_nm": {"ε1": 1.7, "ε2": 1.8}, "dip_in_reflectance": {"wavelength_nm": 640, "reflectance_percent": 9}, "interband_ε2": {"0.5 eV": 7.2, "0.75 eV": 1.8, "1 eV": 1.2, "1.25 eV": 0.93, "1.5 eV": 1.1, "2 eV": 1.7, "3 eV": 3.6, "5 eV": 6.7}, "colour_CIELAB": {"L*": 46, "a*": -10, "b*": -9, "C*": 13}, "sunlight_absorbed_by_an_opaque_piece_percent": 52, "daylight_through_a_10_nm_film_percent": 74, "width_of_hyperbolic_range_eV": 0.0, "absorption_of_a_small_sphere_in_water_um2_per_um3": {"400 to 700 nm": 14, "700 to 1350 nm": 29}, "mean_interband_ε2_from_800_to_2500_nm": 1.8}, "structure": {"cell": {"a": 8.634, "b": 12.224, "c": 4.314}, "sites": [["La", "4g", 0.2561, 0, 0], ["La", "4j", 0, 0.2536, 0.5], ["As", "2c", 0.5, 0, 0.5], ["Se", "2d", 0, 0, 0.5], ["Se", "4e", 0.25, 0.25, 0]], "relaxed_in": "r²SCAN+rVV10", "starting_structure": "a calculated one from the Alexandria database"}, "ground_state": {"method": "r²SCAN+rVV10", "program": "dft", "energy_above_hull_meV_per_atom": 0, "magnetic_order": "none"}, "notes_on_the_results": {"notes": ["The free electrons' plasma energy is 4.46 eV (4.3 along a, 4.4 along b and 4.6 along c). With the transitions between bands, the lowest plasmon lies at 1.79 eV, where the mean ε₁ rises through zero and ε₂, with the free electrons' part, is 1.8.", "Up to 8 eV, the mean ε₂ of the transitions between bands has local peaks of 3.8 at 2.6 eV and 9.0 at 5.5 eV. It is already over 1 at 0.3 eV, the lowest energy that is looked at, so no onset is given. But it falls under 1 higher up. Counting only energies below 5 eV, it stays there longest from 1.18 eV, and that stretch ends at 1.46 eV. It is over 1 at the plasmon, so no clear window, in which it would stay under 1, opens there.", "Between 0.5 and 5 eV, a small sphere of it in water absorbs with its most prominent peak at 1.49 eV, where its cross-section for each volume is 96 μm² per μm³ and ε is −3.6 + 1.6i. The sphere's plasmon needs ε₁ near −3.5 and a small ε₂.", "From 6.67 eV to 6.82 eV, ε₁ is negative for one polarisation and positive for another. But to count as hyperbolic it has to be larger in size than ε₂ in both, and no such range is 0.05 eV wide. Within that stretch it comes nearest at 6.73 eV, where ε is 0.49 + 8.3i along a, −0.25 + 8.1i along b and −0.55 + 8.5i along c.", "The remaining notes are on the crystal's structure and ground state.", "An estimate puts this formula's other structure higher. It rests on a stored DFT result in the DFT code's r²SCAN, shifted by a fit to the scale of the DFT code's r²SCAN+rVV10. Only the shift depends on a structure that a learned potential relaxed."]}, "run_times": {"this_property": ["r²SCAN+rVV10 single point with independent-particle optics (8 atoms, 250 k-points, 166 bands, k·p interpolation between the k-points): 2.1 min on 4 vCPUs (AMD EPYC)."]}}